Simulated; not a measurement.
{"formula": "Cs2Zr(IO3)6", "space_group": "R-3", "property": "lattice thermal conductivity", "of": {"temperature_K": 600}, "method": {"name": "the phonons' Boltzmann equation with three-phonon, four-phonon and isotope scattering, and wave-like tunnelling between branches, on forces from r²SCAN", "program": "The DFT code, phono3py 4.13 and FourPhonon 1.3, with our own scripts for the force constants", "known_error": "In our tests near 300 K, some in PBEsol, crystals that were too anharmonic for this method or had imaginary modes came out at 0.3 to 4 times the measured value."}, "notes": ["An element's sites are numbered in the order in which the structure lists them.", "Wavevectors q are in the reciprocal axes of the conventional cell.", "The values leave out spin–orbit coupling.", "The remaining notes are on the crystal's structure and ground state.", "The gap in r²SCAN is typically 20 to 30% too narrow, by our tests."], "caution": "Some of these results are doubtful; see the notes after them.", "values": {"conductivity_W_per_m_K": null}, "structure": {"cell": {"a": 11.858, "c": 11.83}, "sites": [["Cs", "6c", 0, 0, 0.3377], ["Zr", "3a", 0, 0, 0], ["I", "18f", 0.0187, 0.398, 0.7788], ["O", "18f", 0.0371, 0.1537, 0.1076], ["O", "18f", 0.0362, 0.5793, 0.3574], ["O", "18f", 0.0601, 0.5416, 0.1297]], "relaxed_in": "r²SCAN", "starting_structure": "a measured one from the Crystallography Open Database"}, "ground_state": {"method": "r²SCAN", "program": "dft", "energy_above_hull_meV_per_atom": 0, "magnetic_order": "none"}, "notes_on_the_results": {"notes": ["The conductivity isn't settled, since at 600 K the calculated widths of its phonons are on average 8.9% of their frequencies, and we trust this perturbation theory only up to 8%. Without four-phonon scattering, whose calculated rates are unsure once they are so high, the mean width would be 5.2%. The fitted force constants give no imaginary phonon.", "The solution itself came to 0.76 W/(m K), as a mean over directions. That and the figures below may be far off, and count as no values. In our tests, crystals that were too anharmonic mostly came out at 0.4 to 0.9 times their measured conductivities, but CuI at 4 times. The force constants were fitted to the forces in 52 randomly displaced supercells, with Born charges found by perturbation theory with r²SCAN.", "By direction, the solution came to 0.74 W/(m K) in the plane of a and b, and 0.79 along c.", "The heat capacity is 2.16 MJ/(m³ K). In displacements as large as classical thermal motion's, the cubic forces are 23% of the harmonic ones. The strongest bonds set that figure, which says little of a loosely held atom. Over all the modes, most of which carry little heat, the phonons' widths are on average 8.9% of their frequencies, and would be 5.2% without four-phonon scattering. Four-phonon collisions make 30% of the scattering of those that carry the heat.", "Half of the heat is carried by phonons below 28 cm⁻¹, and nine tenths below 308, in a spectrum that reaches 869 and whose widest gap runs from 420 to 645. Half is carried by free paths of over 5.8 nm, in modes that hold 0.55% of the heat capacity. Half is carried by phonons that are faster than 1.8 km/s, and half by those that live longer than 2.8 ps. These medians follow whichever modes still carry the heat, so more scattering can raise them.", "By frequency, in steps of 100 cm⁻¹ from zero, the shares of the heat are 82, 5, 2, 5, 0, 0 and 2%, with 3% above 700. By branch, counted from the lowest at each wavevector, the first 6 carry 24, 21, 22, 1, 1 and 1%, and the other 75 together 29%.", "These are the 8 modes with the largest shares of the heat on this mesh of 375 wavevectors, each with its number of equivalent wavevectors, its frequency, speed and lifetime, and their joint share: branch 3 at q = (1/5, 0, 0), ×6, 22 cm⁻¹, 3.2 km/s, 8.1 ps, 7.3%; branch 2 at q = (1/5, 0, 0), ×6, 14 cm⁻¹, 2.3 km/s, 10 ps, 4.7%; branch 1 at q = (1/5, 0, 0), ×6, 11 cm⁻¹, 1.9 km/s, 15 ps, 4.6%; branch 3 at q = (0, 1/5, 1/5), ×6, 28 cm⁻¹, 3.1 km/s, 4.6 ps, 3.2%; branch 3 at q = (1/5, 0, 1/5), ×6, 25 cm⁻¹, 3.0 km/s, 4.8 ps, 3.0%; branch 1 at q = (1/5, 0, 1/5), ×6, 18 cm⁻¹, 2.3 km/s, 7.2 ps, 2.7%; branch 3 at q = (0, 0, 1/5), ×2, 18 cm⁻¹, 3.1 km/s, 9.2 ps, 2.4%; branch 1 at q = (0, 1/5, 1/5), ×6, 14 cm⁻¹, 1.9 km/s, 9.3 ps, 2.3%. The modes nearest Γ also stand for the longer waves that the mesh misses, so their shares, and those of the lowest frequencies, depend on the mesh. The four-phonon rates are sampled at random, so the lifetime and share of a mode that is scattered mostly that way can be far off.", "It would be 21% higher without four-phonon scattering, the same with one isotope of each element, and the same by relaxation times. Tunnelling between modes gives 61% of it, or 0.46 W/(m K), which is left out of the shares of the heat above. Our own correction for the longest sound waves, which phono3py's mesh samples poorly, gives 6% of the conductivity. In grains of 100 nm, whose walls scatter every phonon, it is 0.73 W/(m K), or 96% as much. That includes 0.46 W/(m K) of tunnelling, which was calculated again with the walls' scattering added to the modes' widths. Of the heat in those grains, tunnelling aside, half is carried below 31 cm⁻¹ and nine tenths below 343, and the lowest three branches carry 63%. With tunnelling, the conductivity within such a grain is 0.71 W/(m K) along a, 0.71 along b and 0.76 along c. Tunnelling isn't calculated again for the mean values without four-phonon scattering and with one isotope of each element, but is held at 0.46 W/(m K).", "By the fitted force constants, the lowest optical mode at Γ is 51 cm⁻¹, moving the atoms mostly perpendicular to c, with 77% of its kinetic energy on Cs and 15% on I; and the lowest mode of the waves that double the cell, at q = (1/2, 0, 1/2), is 35 cm⁻¹, with 51% of its kinetic energy on I, 38% on O (16% on O3 and 11% on O1) and 11% on Cs. Under 40 cm⁻¹ the fit can be off by tens of cm⁻¹, and can hide a weak instability. A mode can be low because its atoms are heavy, so these shares needn't show which atom is held most loosely.", "At 600 K its phonons are strongly damped. Heat then also shifts their frequencies, which is left out, and can change the value by a third or more.", "A separate calculation of its harmonic spectrum, by frozen waves, found no imaginary mode at its own wavevectors."]}, "run_times": {"this_property": ["Drawing of randomly displaced supercells: 2 s on 4 vCPUs (AMD EPYC).", "r²SCAN single point, 50 runs: from 10 s (81 atoms, 4 k-points) to 37 s (135 atoms, 4 k-points) on 16 vCPUs (AMD EPYC), summing to 15 min.", "r²SCAN single point, 6 runs: from 19 s (81 atoms, 2 k-points) to 23 s (108 atoms, 1 k-point) on 4 vCPUs (AMD EPYC), summing to 2.2 min.", "r²SCAN DFPT permittivity and Born charges with their ground state (27 atoms, 3×3×3 k-mesh, further k-points of its own for the field's response): 18 s on 16 vCPUs (AMD EPYC).", "phono3py and FourPhonon, phonon Boltzmann transport with three-phonon scattering and randomly sampled four-phonon processes, after a fit of force constants to given forces (27 atoms, 375 three-phonon q-points): 7.2 min on 16 vCPUs (AMD EPYC).", "Together these used 6.1 vCPU-hours."]}}